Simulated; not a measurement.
{"formula": "TiFe2Rh", "space_group": "F-43m", "property": "optical response and colour of a metal", "method": {"name": "r²SCAN", "program": "dft", "known_error": "In our tests on 21 metals, its reflectance near 633 nm missed the measured one by 4 percentage points in the median, but by 19 to 28 in copper, TiN and AuAl₂, and in an earlier test by 38 in VN."}, "notes": ["The spectrum is that of independent particles, without local fields or spin–orbit coupling. The free electrons' damping isn't calculated, but taken as 0.1 eV. The transitions between bands are smeared by 0.1 eV, and their lifetimes, which would smooth peaks and dips, are left out.", "A reflectance is a flat surface's at normal incidence, and the colour is that of its mirror reflection in daylight. They and ε are means over polarisations. The film is free-standing and has that mean ε, and the sunlight is AM1.5G. The sphere is far smaller than the wavelength, and a value for a range is a mean over photon energy. The dip is the lowest clear local minimum from 390 to 750 nm, and its place is only rough.", "These are the figures of the magnetic order that is given, and can change much with that order. The plasma energy and colour can be far off if the moments are false.", "The lowest plasmon is taken as the first energy at which ε₁ rises through zero with an ε₂ under 2, or under 5 if that zero is sharp. The strongest peak of energy loss can lie far higher. Over 8 eV ε₁ often grazes zero, so the plasmon can be many eV wide, and another zero could have counted. Its energy hasn't been tested against measurement.", "The remaining notes are on the crystal's structure and ground state.", "r²SCAN puts the magnetic metals Cr, Fe and Co too low in energy beside many of their compounds, so one that has been made can seem unstable, most of all where that element is among its competing phases.", "r²SCAN can give a metal moments that are too large, or that the real one lacks, and can choose the wrong order."], "values": {"unscreened_plasma_energy_of_free_electrons_eV": 3.33, "lowest_plasmon_eV": 12.11, "interband_onset_eV": null, "reflectance_percent": {"450 nm": 56, "550 nm": 57, "633 nm": 59, "650 nm": 59}, "permittivity_at_633_nm": {"ε1": 1.6, "ε2": 29}, "dip_in_reflectance": {"wavelength_nm": 390, "reflectance_percent": 53}, "interband_ε2": {"0.5 eV": 51, "0.75 eV": 43, "1 eV": 64, "1.25 eV": 44, "1.5 eV": 32, "2 eV": 28, "3 eV": 20, "5 eV": 8.4}, "colour_CIELAB": {"L*": 80, "a*": 2, "b*": 1, "C*": 2}, "sunlight_absorbed_by_an_opaque_piece_percent": 39, "daylight_through_a_10_nm_film_percent": 17, "absorption_of_a_small_sphere_in_water_um2_per_um3": {"400 to 700 nm": 11, "700 to 1350 nm": 3.6}, "mean_interband_ε2_from_800_to_2500_nm": 47}, "structure": {"cell": {"a": 5.959}, "sites": [["Ti", "4a", 0, 0, 0], ["Fe", "4b", 0.5, 0.5, 0.5], ["Fe", "4c", 0.25, 0.25, 0.25], ["Rh", "4d", 0.75, 0.75, 0.75]], "relaxed_in": "r²SCAN", "starting_structure": "a calculated one from the Open Quantum Materials Database"}, "ground_state": {"method": "r²SCAN", "program": "dft", "energy_above_hull_meV_per_atom": 62, "magnetic_order": "ferrimagnetic"}, "notes_on_the_results": {"notes": ["The mean ε₁ first rises through zero at 0.57 eV, but with an ε₂ of 51 that is too damped to count as a plasmon. The lowest zero that is sharp, or has little loss, is the plasmon at 12.11 eV.", "Up to 8 eV, the mean ε₂ of the transitions between bands has a local peak of 66 at 1.0 eV. It is already over 1 at 0.3 eV, the lowest energy that is looked at, so no onset is given. A clear window, in which it stays under 1 just above the plasmon, is looked for only where the plasmon lies under 5 eV.", "The absorption of a small sphere of it in water has no strong, clear peak between 0.5 and 5 eV, but rises to 59 μm² per μm³ by 5 eV. The sphere's plasmon needs ε₁ near −3.5 and a small ε₂."]}, "run_times": {"this_property": ["r²SCAN single point with independent-particle optics (4 atoms, 16×16×16 k-mesh, 72 bands, k·p interpolation between the k-points, spin-polarised): 2.8 min on 4 vCPUs (Intel Xeon)."]}}